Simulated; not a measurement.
{"formula": "LaCuNb2O7Cl", "space_group": "Pbam", "property": "magnetic ground state among collinear orders", "method": {"name": "r²SCAN+U (U = 3 eV on Cu)", "program": "dft", "known_error": "It can choose the wrong order, or give one to a crystal that really has none, and on three antiferromagnets of divalent Cu in our tests, r²SCAN with a U made the strongest coupling 1.3 to 1.9 times the measured one. Its competing phases and elements may have used any of our builds. Put on one zero, their energies agreed within 0.13 meV per atom in nine of ten, but about one magnetic run in fifty ended in another state."}, "notes": ["The moments are spins alone, and a site's is that within a sphere whose radius is about 0.4 of its atom's shortest bond.", "A label such as O4 counts that element's sites, in the structure's order.", "In our tests on ten oxides and oxychlorides of divalent Cu, the gap in r²SCAN with a U missed measured ones by 0.4 eV on average, and was from 1.0 too narrow to 0.4 too wide."], "caution": "Some of these results are doubtful; see the notes after them.", "values": {"magnetic_order": "ferromagnetic", "kind_of_order_is_decided_in_this_method": false, "net_moment_μB_per_formula_unit": 1.0, "magnetisation_T": 0.066, "site_moments_μB": {"Cu": 0.66, "O4": 0.05, "Cl": 0.16}, "list_of_orders": [{"order": "spins opposed in none of the Cu–Cu pairs at 3.60 Å, none at 3.90 Å and all at 11.77 Å", "energy_meV_per_magnetic_atom": -1.5}, {"order": "spins opposed in all of the Cu–Cu pairs at 3.60 Å, none at 3.90 Å and all at 11.77 Å", "energy_meV_per_magnetic_atom": -0.6}, {"order": "parallel spins", "energy_meV_per_magnetic_atom": 0}, {"order": "spins opposed in none of the Cu–Cu pairs at 3.60 Å, half at 3.90 Å and all at 11.77 Å", "energy_meV_per_magnetic_atom": 0.1}]}, "structure": {"cell": {"a": 7.761, "b": 7.775, "c": 11.77}, "sites": [["La", "4g", 0, 0.2398, 0], ["Cu", "4h", 0.2317, 0.494, 0.5], ["Nb", "8i", 0.248, 0.5001, 0.1923], ["O", "4e", 0, 0, 0.179], ["O", "4f", 0, 0.5, 0.1378], ["O", "4g", 0.2105, 1, 0], ["O", "8i", 0.2216, 0.4998, 0.342], ["O", "8i", 0.2499, 0.75, 0.1544], ["Cl", "4h", 0.0739, 0.2317, 0.5]], "relaxed_in": "r²SCAN+U (U = 3 eV on Cu)", "starting_structure": "a calculated one from the Open Quantum Materials Database"}, "ground_state": {"method": "r²SCAN+U", "program": "dft", "energy_above_hull_meV_per_atom": 31}, "notes_on_the_results": {"notes": ["By their coarse meshes of k-points, the list's energies can be several meV off.", "The magnetic order is undecided, since the lowest states are too close to rank with confidence. One of them has opposed spins and no net moment, and the values are for another.", "No state is clearly lower than this one, of those found from 14 collinear starts. The list's distances and energies, per Cu, are from rougher runs with fewer k-points, on the structure relaxed from parallel spins. With the full k-points, and relaxed only where that promised a gain, the best other state lies 0.6 meV per Cu lower. That is so slight that parallel spins are shown by convention. The gap depends on the order: in r²SCAN+U and on the same k-points, another state, with opposed spins and no net moment, has a gap that is 0.11 eV wider. In the rougher runs, an opposed order at +0.1 meV per Cu has a gap in r²SCAN+U that is 0.39 eV wider than parallel spins'. The list leaves out further states, from +0.1 up.", "The electrons with a U may settle in several states, and this is the lowest that a search found in this cell."]}}